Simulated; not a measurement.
{"formula": "Mg6Ag5Au", "space_group": "Cmmm", "property": "optical response and colour of a metal", "method": {"name": "r²SCAN", "program": "dft", "known_error": "In our tests on 21 metals, its reflectance near 633 nm missed the measured one by 4 percentage points in the median, but by 19 to 28 in copper, TiN and AuAl₂, and in an earlier test by 38 in VN."}, "notes": ["The spectrum is that of independent particles, without local fields or spin–orbit coupling. The free electrons' damping isn't calculated, but taken as 0.1 eV. The transitions between bands are smeared by 0.1 eV, and their lifetimes, which would smooth peaks and dips, are left out.", "A reflectance is a flat surface's at normal incidence, and the colour is that of its mirror reflection in daylight. They and ε are means over polarisations. The film is free-standing and has that mean ε, and the sunlight is AM1.5G. The sphere is far smaller than the wavelength, and a value for a range is a mean over photon energy. The dip is the lowest clear local minimum from 390 to 750 nm, and its place is only rough.", "r²SCAN puts the filled d bands of Ag too high, so any transitions from them begin too low, in a true metal by some tenths of an eV.", "The lowest plasmon is taken as the first energy at which ε₁ rises through zero with an ε₂ under 2, or under 5 if that zero is sharp. The strongest peak of energy loss can lie far higher. Over 8 eV ε₁ often grazes zero, so the plasmon can be many eV wide, and another zero could have counted. Its energy hasn't been tested against measurement."], "values": {"unscreened_plasma_energy_of_free_electrons_eV": 7.94, "least_unscreened_plasma_energy_over_polarisations_eV": 7.85, "polarisation_of_plasmon_and_onset": "none, as they are those of the mean ε", "lowest_plasmon_eV": 8.0, "interband_onset_eV": null, "reflectance_percent": {"450 nm": 83, "550 nm": 80, "633 nm": 72, "650 nm": 71}, "permittivity_at_633_nm": {"ε1": -16, "ε2": 19}, "dip_in_reflectance": {"wavelength_nm": 660, "reflectance_percent": 71}, "interband_ε2": {"0.5 eV": 28, "0.75 eV": 23, "1 eV": 16, "1.25 eV": 11, "1.5 eV": 13, "2 eV": 18, "3 eV": 3.5, "5 eV": 2.7}, "plasmonic_quality_−ε1/ε2_at_633_nm": 0.82, "colour_CIELAB": {"L*": 91, "a*": -4, "b*": -4, "C*": 5}, "sunlight_absorbed_by_an_opaque_piece_percent": 17, "daylight_through_a_10_nm_film_percent": 21, "width_of_hyperbolic_range_eV": 0.0, "absorption_of_a_small_sphere_in_water_um2_per_um3": {"400 to 700 nm": 11, "700 to 1350 nm": 2.8}, "mean_interband_ε2_from_800_to_2500_nm": 17}, "structure": {"cell": {"a": 4.691, "b": 14.084, "c": 6.508}, "sites": [["Mg", "4k", 0, 0, 0.2555], ["Mg", "8n", 0, 0.3358, 0.251], ["Ag", "2b", 0.5, 0, 0], ["Ag", "4i", 0, 0.1666, 0], ["Ag", "4j", 0, 0.1711, 0.5], ["Au", "2c", 0.5, 0, 0.5]], "relaxed_in": "r²SCAN", "starting_structure": "a calculated one from the Alexandria database"}, "ground_state": {"method": "r²SCAN", "program": "dft", "energy_above_hull_meV_per_atom": 0, "magnetic_order": "none"}, "notes_on_the_results": {"notes": ["The free electrons' plasma energy is 7.94 eV (8.1 along a, 7.9 along b and 7.8 along c). With the transitions between bands, the lowest plasmon lies at 8.00 eV, where the mean ε₁ rises through zero and ε₂, with the free electrons' part, is 1.3. By axis, the lowest plasmons are: none under 8 eV along a, none under 8 eV along b and 7.98 eV along c.", "Up to 8 eV, the mean ε₂ of the transitions between bands has local peaks of 18 at 2.0 eV and 3.5 at 4.5 eV. It is already over 1 at 0.3 eV, the lowest energy that is looked at, so no onset is given. A clear window, in which it stays under 1 just above the plasmon, is looked for only where the plasmon lies under 5 eV.", "At 633 nm, depending on the polarisation, it reflects 70% along a, 72% along b and 72% along c, a contrast of 2 points.", "Between 0.5 and 5 eV, a small sphere of it in water absorbs with its most prominent peak at 3.93 eV, where its cross-section for each volume is 194 μm² per μm³ and ε is −3.6 + 2.1i. The sphere's plasmon needs ε₁ near −3.5 and a small ε₂."]}, "run_times": {"this_property": ["r²SCAN single point with independent-particle optics (12 atoms, 270 k-points, 135-point k-mesh for the optics, 154 bands, k·p interpolation between the k-points): 2.4 min on 4 vCPUs (AMD EPYC)."]}}